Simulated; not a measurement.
{"formula": "La4Ni2InB6", "space_group": "R-3m", "property": "plasma frequency and Fermi velocity", "method": {"name": "r²SCAN", "program": "The DFT code and BoltzTraP2 26.3.1", "known_error": "In our tests on 28 metals, its plasma frequencies missed the measured ones by 13% in the median and were mostly too high, most of all in the magnets Fe and FeSn, at 1.7 and 2.6 times the measured."}, "notes": ["BoltzTraP2 interpolated the bands from 132 irreducible k-points. The sums over the Fermi surface are at 300 K, without spin–orbit coupling. The plasma frequency is Drude's, unscreened. All electrons are taken to have one mean free path λ, which isn't calculated. Correlations that make electrons heavier are left out."], "values": {"plasma_frequency_eV": 2.21, "rms_fermi_velocity_1e5_m_per_s": 3.0, "resistivity_times_mean_free_path_1e-16_ohm_m2": 33.3, "lowest_plasma_frequency_eV": 2.19, "highest_plasma_frequency_eV": 2.22, "resistivity_times_mean_free_path_along_best_axis_1e-16_ohm_m2": 31.9, "resistivity_times_mean_free_path_along_worst_axis_1e-16_ohm_m2": 36.4}, "structure": {"cell": {"a": 5.408, "c": 24.449}, "sites": [["La", "6c", 0, 0, 0.2549], ["La", "6c", 0, 0, 0.4107], ["Ni", "6c", 0, 0, 0.1218], ["In", "3a", 0, 0, 0], ["B", "18g", 0.3302, 0, 0.5]], "relaxed_in": "r²SCAN", "starting_structure": "a calculated one, made by putting other elements into a structure from the Materials Project or the Crystallography Open Database and relaxing it with the learned potential PET-OMat"}, "ground_state": {"method": "r²SCAN", "program": "dft", "energy_above_hull_meV_per_atom": 21, "magnetic_order": "none"}, "notes_on_the_results": {"notes": ["The plasma frequency is 2.22 eV in the ab plane and 2.19 along c, with a root mean square of 2.21. On their own k-mesh, these sums have 0.33 states per eV and atom at the Fermi level.", "The resistivity times λ is 31.9 × 10⁻¹⁶ Ω m² in the ab plane and 36.4 along c, with a harmonic mean of 33.3."]}, "run_times": {"this_property": ["r²SCAN single point with band energies (13 atoms, 242 k-points, bands at 48 k-points): 20 s on 4 vCPUs (AMD EPYC).", "r²SCAN single point with band energies, 2 runs (13 atoms, 242 k-points): 13 s (bands at 132 k-points) and 23 s (bands at 320 k-points) on 16 vCPUs (AMD EPYC).", "BoltzTraP2, band interpolation and Boltzmann transport, 2 runs (13 atoms): 2 s (6 bands, 132 irreducible k-points) and 3 s (5 bands, 48 irreducible k-points) on 4 vCPUs (AMD EPYC).", "Together these used 11 vCPU-minutes."]}}